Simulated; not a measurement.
{"formula": "MoSeTe", "space_group": "P6_3/mmc", "property": "random alloy", "of": {"alloy": "Mo(Se1-xTex)2", "x": 0.5}, "method": {"name": "r²SCAN+rVV10 on a special quasirandom cell of 90 atoms, at 0 K and without the entropy of mixing; the gap is HSE06's without spin–orbit coupling, self-consistent on one k-point, plus what a dense mesh adds in the end members, and with degenerate band edges averaged", "program": "The DFT code, and icet 4.0 for the arrangement", "known_error": "In our tests on 150 semiconductors to which it gave 1 to 4 eV, HSE06 missed the measured gap by 0.3 eV on average, and was up to about 1 eV too narrow in ionic ones; in 15 alloys, mostly of tetrahedral semiconductors, its bowing was 0.2 eV off on average."}, "notes": ["The distances are means over each shared site's 3 nearest atoms.", "The formation energy is relative to bcc Mo, trigonal Se and trigonal Te.", "Coordinates of k are in the reciprocal axes of the conventional cell."], "values": {"band_gap_eV": 1.32, "band_gap_with_spin_orbit_eV": 1.31, "gap_type": "indirect", "valence_top_at": "Γ", "conduction_bottom_at": "near k = (0.18, 0.18, 0)", "least_direct_gap_eV": 1.59, "gaps_to_the_conduction_edge_at_other_points_eV": {"K": 1.49}, "bowing_at_this_x_eV": -0.07, "end_members_gaps_in_this_structure_eV": {"MoSe2": 1.39, "MoTe2": 1.21}, "mixing_energy_meV_per_atom": 14.8, "interaction_parameter_eV_per_shared_site": 0.089, "formation_energy_eV_per_atom": -0.516, "density_g_per_cm3": 7.16, "volume_Å3_per_atom": 23.39, "volume_above_vegards_law_percent": 1.4, "mean_nearest_neighbour_distances_Å": {"Mo–Se": 2.54, "Mo–Te": 2.71}}, "structure": {"cell": {"a": 3.418, "c": 13.875}, "sites": [["Mo", "2c", "1/3", "2/3", 0.25], [{"Se": 0.5, "Te": 0.5}, "4f", "1/3", "2/3", 0.6254]], "relaxed_in": "r²SCAN+rVV10", "starting_structure": "one between the relaxed MoSe2 and MoTe2, both begun in the structure of MoSe2, which is a calculated one from the Materials Project"}, "ground_state": {"method": "r²SCAN+rVV10", "program": "dft", "energy_above_hull_meV_per_atom": 15}, "notes_on_the_results": {"notes": ["The structure is the supercell's average, in MoSe2's symmetry, and the atoms lie up to 0.21 Å from its sites. A learned potential took the relaxation's first steps, and DFT finished it.", "Another structure of this formula, one from the Materials Project in space group P-3m1, lies 15 meV per atom above the crystal."]}, "run_times": {"this_property": ["r²SCAN+rVV10 single point, 5 runs (6 atoms): from 12 s (432 k-points) to 28 s (98 k-points, spin-polarised) on 4 vCPUs (Intel Xeon), summing to 87 s.", "r²SCAN+rVV10 relaxation, 6 runs (6 atoms): from 26 s (98 k-points, 2 steps) to 2.1 min (98 k-points, 10 steps) on 4 vCPUs, summing to 5.5 min.", "r²SCAN+rVV10 relaxation (90 atoms, 2×2×2 k-mesh, 6 steps): 42 min on 16 vCPUs (AMD EPYC).", "r²SCAN+rVV10 single point with band energies, 7 runs (6 atoms): from 7 s (300 k-points, bands at 8 k-points) to 19 s (243 k-points, bands at 91 k-points) on 4 vCPUs, summing to 73 s.", "r²SCAN+rVV10 single point with band energies (90 atoms, 1 k-point, bands at 5 k-points): 7.0 min on 16 vCPUs (Intel Xeon).", "The learned potential PET-MAD, first guess at the structure, which DFT may not use (6 atoms): 10 s on 4 vCPUs (Intel Xeon).", "The learned potential PET-MAD, relaxations of the shaken end members, with the choice of their supercell (90 atoms): 37 s on 4 vCPUs (Intel Xeon).", "HSE06 single point with band energies, 4 runs (6 atoms, bands at 4 k-points): from 23 s (128 k-points) to 72 s (15 k-points) on 16 vCPUs, summing to 3.3 min.", "icet and the learned potential PET-MAD, search for a special quasirandom structure, and its relaxation to start DFT from (90 atoms): 42 s on 4 vCPUs (Intel Xeon).", "r²SCAN+rVV10+SOC single point with band energies, 2 runs (6 atoms, 15 k-points, bands at 4 k-points): 24 to 38 s each on 4 vCPUs.", "HSE06 single point with unfolded bands (90 atoms, 1 k-point, bands at 3 k-points): 56 min on 32 vCPUs (Intel Xeon).", "Together these used 45 vCPU-hours.", "Its runs, timed or not, include those on its pure end members."]}}